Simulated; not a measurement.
{"formula": "Ba4As2O", "space_group": "I4/mmm", "property": "surface energy and band edges", "of": {"face": "(0 0 1)", "termination": "Ba, with As at 0.68 Å beneath it as cut"}, "method": {"name": "r²SCAN+rVV10 on a slab, with HSE06 for the band edges that are marked so", "program": "dft", "known_error": "In our tests on ten faces, ionisation energies were on average 0.4 eV off in HSE06 and 0.8 in r²SCAN, and up to 1.1 and 1.7 too low (MgO), and seven faces' affinities 0.3 and 0.4 eV off on average, and up to 0.9 and 1.2; the surface energy is untested."}, "notes": ["The band edges are the crystal's own, and leave out the face's states in the gap.", "The cut breaks 7.6 Ba–As (3.26 Å) bonds per nm², for the two new faces together.", "The slab is bare and stoichiometric. A learned potential (PET-OMat) chose its cut and starting positions, from which r²SCAN+rVV10 relaxed it, with its middle held. A reconstruction may have been missed."], "caution": "The crystal's structure or ground state is in some doubt; see the notes after the results.", "values": {"surface_energy_J_per_m2": 0.51, "ionisation_energy_eV": 3.25, "electron_affinity_eV": 2.31, "ionisation_energy_hse06_eV": 3.39, "electron_affinity_hse06_eV": 2.16, "gap_at_face_eV": 0.5, "filled_surface_states_above_valence_top_eV": 0.43, "tensile_surface_stress_averaged_over_directions_N_per_m": 1.3, "outer_atoms_move_out_from_slab_middle_A": {"Ba": 0.02}}, "structure": {"cell": {"a": 5.135, "c": 17.232}, "sites": [["Ba", "4c", 0, 0.5, 0], ["Ba", "4e", 0, 0, 0.1751], ["As", "4e", 0, 0, 0.3641], ["O", "2a", 0, 0, 0]], "relaxed_in": "r²SCAN+rVV10", "starting_structure": "a calculated one from the Materials Project", "slab": {"atoms": 21, "thickness_A": 25.8, "surface_cell": {"a": 5.14, "b": 5.14, "gamma": 90.0}}}, "ground_state": {"method": "r²SCAN+rVV10", "program": "dft", "energy_above_hull_meV_per_atom": 0, "magnetic_order": "none"}, "notes_on_the_results": {"notes": ["The remaining notes are on the crystal's structure and ground state.", "At its size, the gap in r²SCAN+rVV10 is typically 20 to 40% too narrow, by our tests, and can be under half the real one."]}, "run_times": {"this_property": ["The learned potential PET-OMat, first guess at the structure, which DFT may not use (7 atoms): 11 s on 4 vCPUs (AMD EPYC).", "The learned potential PET-OMat, screening and relaxations of candidate slabs, 4 runs (at most 128 atoms): from 27 s (1 face) to 4.2 min (14 faces) on 16 vCPUs, summing to 6.2 min.", "r²SCAN+rVV10 relaxation in a fixed cell, 7 runs (cell with vacuum): from 11 s (14 atoms, 25 k-points, 5 steps) to 2.8 min (70 atoms, 10 k-points, 10 steps) on 16 vCPUs (AMD EPYC), summing to 7.9 min.", "r²SCAN+rVV10 single point, 6 runs: from 14 s (7 atoms, 144 k-points) to 40 s (21 atoms, 8 k-points, cell with vacuum) on 4 vCPUs (AMD EPYC), summing to 2.0 min.", "r²SCAN+rVV10 single point, 9 runs: from 9 s (21 atoms, 36 k-points, cell with vacuum) to 1.9 min (70 atoms, 12 k-points, cell with vacuum) on 16 vCPUs (AMD EPYC), summing to 5.8 min.", "r²SCAN+rVV10 single point with band energies, 3 runs (cell with vacuum): from 21 s (21 atoms, 36 k-points, bands at 17 k-points) to 2.7 min (70 atoms, 12 k-points, bands at 18 k-points) on 16 vCPUs (AMD EPYC), summing to 4.5 min.", "r²SCAN+rVV10 single point with band energies, 2 runs (7 atoms, bands at 1 k-point): 6 s (64 k-points) and 10 s (147 k-points) on 4 vCPUs (AMD EPYC).", "HSE06 single point with band energies (7 atoms, 64 k-points, bands at 1 k-point): 21 s on 16 vCPUs (AMD EPYC).", "HSE06 single point, 3 runs (cell with vacuum): from 2.4 min (14 atoms, 16 k-points) to 2.1 h (42 atoms, 4 k-points) on 16 vCPUs (AMD EPYC), summing to 2.3 h.", "Together these used 44 vCPU-hours.", "These runs were for 4 cuts of its faces together."]}}